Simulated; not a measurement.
{"formula": "Y2Te4O11", "space_group": "C2/c", "property": "refractive index and optical absorption", "method": {"name": "r²SCAN by independent particles, moved to HSE06's gap, without excitons, local fields, phonons or spin–orbit coupling", "program": "dft", "known_error": "In our tests on 54 crystals with direct gaps over 1.2 eV, it missed the refractive index measured below the gap by 3% on average, while Abbe numbers were about a quarter too high, and absorption near the edge was often only half the measured."}, "notes": ["Local fields, which are strong in a molecule or a molecular ion, would lower the index most along its bonds, and can halve the birefringence. If p, d or f levels of Te form a band edge, spin–orbit coupling mixes them, which can brighten a weak or forbidden transition, though not one that parity forbids.", "Coordinates of k are in the reciprocal axes of the conventional cell.", "The remaining notes are on the crystal's structure and ground state.", "The gap in r²SCAN is typically 20 to 30% too narrow, by our tests."], "values": {"refractive_index_at_long_wavelengths": 2.08, "electronic_permittivity": 4.32, "refractive_index_at_589_nm": 2.13, "refractive_index_at_589_nm_by_polarisation": {"at 46° from c": 2.0, "along b": 2.14, "at 30° from a": 2.26}, "birefringence_at_long_wavelengths": 0.234, "birefringence_at_589_nm": 0.261, "abbe_number": 27, "onset_of_direct_absorption_at_1_per_μm_eV": 4.74, "onset_above_band_gap_eV": 0.1, "onset_of_direct_absorption_at_10_per_μm_eV": 4.86, "direct_absorption_at_589_nm_per_μm": 0, "efficiency_of_an_ideal_solar_cell_0.5_μm_thick_by_direct_absorption_percent": 0.0}, "structure": {"cell": {"a": 12.41, "b": 5.129, "c": 16.137, "beta": 105.62}, "sites": [["Y", "8f", 0.1188, 0.2487, 0.0367], ["Te", "8f", 0.121, 0.2206, 0.6985], ["Te", "8f", 0.1287, 0.2194, 0.3744], ["O", "4e", 0, 0.652, 0.25], ["O", "8f", 0.0242, 0.0813, 0.5959], ["O", "8f", 0.0707, 0.3906, 0.4553], ["O", "8f", 0.1464, 0.4444, 0.1671], ["O", "8f", 0.2075, 0.0448, 0.9465], ["O", "8f", 0.2468, 0.0642, 0.6263]], "relaxed_in": "r²SCAN", "starting_structure": "a calculated one from the Materials Project"}, "ground_state": {"method": "r²SCAN", "program": "dft", "energy_above_hull_meV_per_atom": 0, "magnetic_order": "none"}, "notes_on_the_results": {"notes": ["Every transition is moved up by 0.80 eV, which makes the least direct gap 4.73 eV, as in HSE06. The band gap in HSE06 is 4.64 eV, and without phonons nothing is absorbed between the two.", "The transition across r²SCAN's least direct gap, at a point near k = (1, 0.4, 0), is weak: its Kane energy 2|p|²/m is 0.35 eV, as a mean over polarisations. The first transition at that point whose mean Kane energy is 1 eV or more lies 0.65 eV higher.", "The polarisations' onsets lie close together: their spread, from where one reaches 1 per μm to where all do, is 0.07 eV.", "Up to 12 eV, the mean ε₂, smoothed, has a peak of 5.7 at 7.5 eV.", "The onsets share the error of HSE06's gap. In our tests on crystals other than halides to which it gave 4 to 6 eV, HSE06 missed 14 measured band gaps by 0.4 eV on average, nearly always too narrow, and 28 edges of absorption by as much, either way."]}, "run_times": {"this_property": ["HSE06 single point with band energies (34 atoms, 15 k-points, bands at 8 k-points): 68 s on 16 vCPUs (AMD EPYC).", "r²SCAN single point with independent-particle optics, 2 runs (34 atoms, 36 k-points): 24 s (1 k-point for the optics, 80 empty bands) and 5.7 min (125 empty bands) on 16 vCPUs (AMD EPYC).", "Together these used 1.9 vCPU-hours."]}}